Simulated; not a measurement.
{"formula": "Zn3TeS2", "space_group": "Cc", "property": "surface energy and band edges", "of": {"face": "(1 0 1)", "terminations": ["Zn, with ZnTeS2 at 0.15 Å beneath it as cut", "Zn, with ZnTeS2 at 0.16 Å beneath it as cut"]}, "method": {"name": "r²SCAN on a slab, with HSE06 for the band edges that are marked so", "program": "dft", "known_error": "In our tests on ten faces, ionisation energies were on average 0.4 eV off in HSE06 and 0.8 in r²SCAN, and up to 1.1 and 1.7 too low (MgO), and seven faces' affinities 0.3 and 0.4 eV off on average, and up to 0.9 and 1.2; the surface energy is untested."}, "notes": ["The cut breaks 6.0 Zn–S (2.34 to 2.38 Å) and 3.0 Zn–Te (2.59 to 2.61 Å) bonds per nm², for the two new faces together.", "The slab's two sides differ, so its energy and stress are their means, and any pair of numbers is in the order of the terminations.", "The slab is bare and stoichiometric. A learned potential (PET-OMat) chose its cut and starting positions, from which r²SCAN relaxed it, with its middle held. A reconstruction may have been missed.", "The values leave out spin–orbit coupling.", "The remaining notes are on the crystal's structure and ground state.", "The gap in r²SCAN is typically 20 to 30% too narrow, by our tests."], "values": {"mean_surface_energy_J_per_m2": 0.4, "ionisation_energy_eV": [5.79, 5.78], "electron_affinity_eV": [3.74, 3.73], "ionisation_energy_hse06_eV": [6.11, 6.1], "electron_affinity_hse06_eV": [3.53, 3.52], "mean_tensile_surface_stress_averaged_over_directions_N_per_m": 0.3, "outer_atoms_move_out_from_slab_middle_A": [{"Zn": -0.56}, {"Zn": -0.47}]}, "structure": {"cell": {"a": 6.892, "b": 11.947, "c": 6.883, "beta": 109.35}, "sites": [["Zn", "4a", 0, 0.0813, 0], ["Zn", "4a", 0.0364, 0.2355, 0.5024], ["Zn", "4a", 0.0448, 0.3992, 0.0326], ["Te", "4a", 0.4021, 0.0859, 0.1348], ["S", "4a", 0.4005, 0.2568, 0.6369], ["S", "4a", 0.4021, 0.4171, 0.1359]], "relaxed_in": "r²SCAN", "starting_structure": "a calculated one from the Alexandria database", "slab": {"atoms": 108, "thickness_A": 17.9, "surface_cell": {"a": 11.24, "b": 11.95, "gamma": 90.0}}}, "ground_state": {"method": "r²SCAN", "program": "dft", "energy_above_hull_meV_per_atom": 42, "magnetic_order": "none"}, "run_times": {"this_property": ["The learned potential PET-OMat, first guess at the structure, which DFT may not use (12 atoms): 12 s on 4 vCPUs (AMD EPYC).", "The learned potential PET-OMat, screening and relaxations of candidate slabs, 3 runs (at most 128 atoms): from 53 s (1 face) to 5.6 min (14 faces) on 16 vCPUs (AMD EPYC), summing to 7.5 min.", "r²SCAN relaxation in a fixed cell, 6 runs (cell with vacuum): from 15 s (24 atoms, 9 k-points, 4 steps) to 89 s (108 atoms, 3 k-points, 5 steps) on 16 vCPUs (AMD EPYC), summing to 4.6 min.", "r²SCAN single point, 6 runs: from 16 s (12 atoms, 45 k-points) to 46 s (36 atoms, 9 k-points, cell with vacuum) on 4 vCPUs (AMD EPYC), summing to 2.5 min.", "r²SCAN single point, 8 runs (cell with vacuum): from 27 s (72 atoms, 2 k-points) to 1.7 min (108 atoms, 6 k-points) on 16 vCPUs (AMD EPYC), summing to 8.2 min.", "r²SCAN single point with band energies, 3 runs (cell with vacuum): from 35 s (36 atoms, 9 k-points, bands at 20 k-points) to 3.9 min (108 atoms, 6 k-points, bands at 11 k-points) on 16 vCPUs (AMD EPYC), summing to 7.5 min.", "r²SCAN single point with band energies, 2 runs (12 atoms, bands at 1 k-point): 11 s (3×3×3 k-mesh) and 12 s (36 k-points) on 4 vCPUs (AMD EPYC).", "HSE06 single point, 4 runs: from 13 s (12 atoms, 36 k-points) to 4.2 min (72 atoms, 4 k-points, cell with vacuum) on 16 vCPUs (AMD EPYC), summing to 6.7 min.", "Together these used 9.4 vCPU-hours.", "These runs were for 3 cuts of its faces together."]}}